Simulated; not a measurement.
{"formula": "K3Ce3NpS8", "space_group": "R-3m", "property": "effective masses", "method": {"name": "r²SCAN+rVV10 without spin–orbit coupling or phonons, as the bare bands' conductivity masses, averaged over each edge's carriers at 300 K", "program": "The DFT code and BoltzTraP2 26.3.1"}, "notes": ["A carrier's mass is the harmonic mean over directions.", "The distance to the next band is the least at one k-point, among the states within 0.1 eV of the edge.", "A density-of-states mass is that of one band with both spins which would hold as many carriers.", "The moments are held in their order, which a real crystal may have lost at 300 K. Another order, even of nearly the same energy, can halve or double a heavy mass.", "Values are capped at 50 mₑ. A heavier mass is only rough, and the interpolation's noise can make it far too light.", "In reality an actinide's 5f bands are much changed by spin–orbit coupling and by correlation, which are left out, so the figures for any edge that is made of them are only a rough guide.", "Coordinates of k are in the reciprocal axes of the conventional cell.", "The remaining notes are on the crystal's structure and ground state.", "r²SCAN leaves the 4f electron of trivalent Ce at the Fermi level, which can make an insulator a metal. A partly filled 4f shell has several states in r²SCAN, and a calculation can end in one that is up to 0.1 eV per atom above the lowest.", "A partly filled 5f shell has several states in r²SCAN, and a calculation can end in one that is up to 0.1 eV per atom above the lowest, with another gap and another ranking of the magnetic orders.", "The ground state's moments on neptunium are the spins alone, without the orbital moments that spin–orbit coupling brings. The real moments on neptunium, and their order, may be quite different, or they may vanish.", "r²SCAN puts the filled 5f levels of neptunium too high and the empty ones too low, so the real gap may be much wider than r²SCAN's.", "r²SCAN+rVV10 can choose the wrong magnetic order, or give one to a crystal that really has none."], "caution": "Some of these results are doubtful; see the notes after them.", "values": {"electron_mass_mₑ": 7.8, "electron_masses_by_direction_mₑ": {"in the ab plane": 5.2, "along c": "over 50"}, "electron_density_of_states_mass_mₑ": 9.5, "effective_density_of_conduction_states_at_300_K_per_cm3": 7.4e+20, "conduction_bottom_at": "zone-boundary point k = (0.5, 0, 0.5)", "distance_to_the_next_conduction_band_of_its_spin_eV": 0.0, "distance_to_the_conduction_bottom_of_the_other_spin_eV": 0.76, "hole_mass_mₑ": "over 50", "hole_masses_by_direction_mₑ": {"in the ab plane": "over 50", "along c": "over 50"}, "hole_density_of_states_mass_mₑ": 21, "effective_density_of_valence_states_at_300_K_per_cm3": 2.4e+21, "valence_top_at": "zone-boundary point k = (0, 0.5, 1)", "distance_to_the_next_valence_band_of_its_spin_eV": 0.0, "distance_to_the_valence_top_of_the_other_spin_eV": 2.07}, "structure": {"cell": {"a": 8.34, "c": 21.932}, "sites": [["K", "9d", 0.5, 0, 0.5], ["Ce", "9e", 0.5, 0, 0], ["Np", "3a", 0, 0, 0], ["S", "6c", 0, 0, 0.2636], ["S", "18h", 0.1592, 0.8408, 0.0666]], "relaxed_in": "r²SCAN+rVV10", "starting_structure": "a calculated one from the Alexandria database"}, "ground_state": {"method": "r²SCAN+rVV10", "program": "dft", "energy_above_hull_meV_per_atom": 26, "magnetic_order": "ferromagnetic"}, "notes_on_the_results": {"notes": ["The conduction band comes within 0.02 eV of its bottom at the zone-boundary point k = (0, 0.5, 1) too.", "Electrons, whose edge lies at the zone-boundary point k = (0.5, 0, 0.5): 5.23 mₑ in the ab plane and 15000 along c, with a harmonic mean of 7.84. Their band comes within 0.02 eV of that edge at the zone-boundary point k = (0, 0.5, 1), where the gap counts as direct. Their density-of-states mass, that of one band with both spins which would hold as many carriers as all their valleys do, is 9.52 mₑ. At the edge's own wavevector, the next band of its spin lies 0.14 eV higher. Among the states within 0.1 eV of the edge, that vertical distance falls to zero. The other spin's edge lies about 0.76 eV higher.", "Holes, whose edge lies at the zone-boundary point k = (0, 0.5, 1): 64 mₑ in the ab plane and 1900 along c, with a harmonic mean of 94. Their density-of-states mass, that of one band with both spins which would hold as many carriers as all their valleys do, is 20.8 mₑ. At the edge's own wavevector, the next band of its spin lies 0.08 eV lower. Among the states within 0.1 eV of the edge, that vertical distance falls to zero. The other spin's edge lies about 2.07 eV lower.", "The gap of these bands, 0.17 eV, is well under HSE06's, 2.44, so their edges may be other states than the real ones, or have other shapes.", "The conduction band may be cerium's 4f, which r²SCAN misplaces."], "on_the_method": {"known_error": "We have no test on magnets or on bands as narrow as its electrons' and holes', whose masses depend strongly on the functional, and whose real carriers often hop as small polarons."}}, "run_times": {"this_property": ["r²SCAN+rVV10 single point with band energies, 5 runs (15 atoms, 96 k-points, spin-polarised): from 4.2 min (bands at 166 k-points) to 18 min (bands at 320 k-points) on 16 vCPUs, summing to 61 min.", "BoltzTraP2, band interpolation and Boltzmann transport (15 atoms, 7 bands, 448 irreducible k-points): 4 s on 4 vCPUs (Intel Xeon).", "Together these used 16 vCPU-hours."]}}